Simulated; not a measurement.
{"formula": "YOF", "space_group": "R-3m", "property": "point defect", "of": {"defect": "interstitial W"}, "method": {"name": "r²SCAN supercell at one k-point, searched from several starting structures in PBEsol, relaxed in VASP, given its energies by single points in our DFT code, corrected for its size, and set against HSE06's band edges, with VASP's changes of energy in a larger supercell of 132 atoms", "program": "VASP 6.6.1 for the supercells' structures, with our DFT code for their energies, our DFT code for the band edges and the permittivity, and pydefect 0.10.1 for the correction", "known_error": "Twenty-nine levels of Ti to Cu, nearly all in tetrahedral semiconductors, were 0.2 eV from measured ones on average, but both in gaps of over 3.5 eV were 0.8 too high; formation energies were 0.5 eV off for Schottky and Frenkel pairs, nearly all in halides, and a like calculation of neutral oxygen vacancies was 0.8 eV off; those tests had no larger supercell and no 4d or 5d guest. All those tests but the oxygen vacancies' had VASP's energies for the supercells, and not our DFT code's. The cells weren't relaxed again in our DFT code, which would usually change the energies only slightly. A capture's relaxation and emission peak are more sensitive to that."}, "notes": ["Charges from +6 to 0 were calculated, in a supercell of 66 atoms whose images lie 10.0 Å apart. There, at one mean-value k-point, away from Γ, VASP relaxed 22 defect structures with PBEsol, and then, with r²SCAN, the best at each charge that the defect held. A relaxation stops, often at its first step in the second functional, once it is predicted to gain under 4 meV more in the first or 8 meV in the second, and that gain is counted. One that runs out of steps may have up to 50 meV left. The size correction (after Kumagai and Oba) uses a static permittivity of 11.7 to 12.5 by axis.", "Spin–orbit coupling is left out, though it is strong in the 5d shell of W, so any level or spin that involves that shell is less sure.", "The remaining notes are on the crystal's structure and ground state.", "The gap in r²SCAN is typically 20 to 30% too narrow, by our tests."], "caution": "Some of these results are doubtful; see the notes after them.", "values": {"host_band_gap_eV": 6.64, "stable_charges": [6, 4, 3, 2, 1, 0], "further_charges_may_be_stable": true, "transition_levels": [{"charges": "+6/+4", "above_valence_band_eV": 1.59, "below_conduction_band_eV": 5.05}, {"charges": "+4/+3", "above_valence_band_eV": 2.34, "below_conduction_band_eV": 4.3}, {"charges": "+3/+2", "above_valence_band_eV": 2.61, "below_conduction_band_eV": 4.04}, {"charges": "+2/+1", "above_valence_band_eV": 4.41, "below_conduction_band_eV": 2.23}, {"charges": "+1/0", "above_valence_band_eV": 5.48, "below_conduction_band_eV": 1.17}], "formation_energy_with_fermi_level_at_valence_band_top_eV": {"+6": -9.35, "+5": -7.72, "+4": -6.17, "+3": -3.83, "+2": -1.22, "+1": 3.19, "0": 8.66}, "formation_energy_with_fermi_level_in_mid_gap_eV": 5.42, "growth_for_these_energies": {"favours_the_defect": "most", "chemical_potentials_from_elements_at_0_K_eV": {"W": 0.0}, "in_equilibrium_with": ["elemental W"]}, "unpaired_electrons": {"+6": 0, "+4": 2, "+3": 1, "+2": 0, "+1": 1, "0": 0}, "capture_of_a_carrier": {"charge_before": 3, "captures": "electron", "zero_phonon_line_eV": 4.04, "relaxation_energy_eV": 0.82, "mean_phonon_energy_meV": 59, "huang_rhys_factor": 13.9, "classical_barrier_to_nonradiative_capture_eV": 3.18, "emission_peak_if_radiative_eV": 3.22, "emission_width_at_300_K_eV": 0.57}}, "structure": {"cell": {"a": 3.797, "c": 18.905}, "sites": [["Y", "6c", 0, 0, 0.2415], ["O", "6c", 0, 0, 0.1213], ["F", "6c", 0, 0, 0.3696]], "relaxed_in": "r²SCAN", "starting_structure": "a measured one from the Crystallography Open Database"}, "ground_state": {"method": "r²SCAN", "program": "our DFT code", "energy_above_hull_meV_per_atom": 0, "magnetic_order": "none"}, "notes_on_the_results": {"notes": ["Aligned by the mean electrostatic potential, HSE06's valence-band top lies 0.75 eV below r²SCAN's, and its conduction-band bottom 0.39 eV above r²SCAN's, whose gap is 5.50 eV with the supercell's settings. Unless it is said below, a deep level stays put while those edges move, so its depth changes by that edge's shift.", "The formation energies and levels are from single points in our DFT code with r²SCAN, at the same k-point, on the structures that VASP relaxed: the perfect cell's and the defect's at charges of +6, +5, +4, +3, +2, +1 and 0. The elements' energies are our DFT code's too, as the chemical potentials are. The structures, the spins, the orbitals that decide which states count, the changes in the larger supercell and the relaxation that follows a capture are VASP's. So are r²SCAN's own gap and band edges above, and the energy by which the perfect crystal traps a carrier, which therefore compares only roughly with the energies here.", "With r²SCAN, VASP also relaxed the states that are stable or nearly so in a larger supercell, of 132 atoms whose images lie 12.8 Å apart, and corrected them likewise. That changed their energies by −0.93 eV at +6, −0.61 eV at +5, −0.36 eV at +4, −0.29 eV at +3, −0.14 eV at +2, 0.00 eV at +1 and +0.04 eV at 0. The results include those changes, while the structures, the relaxation that follows a capture and any other state's energy are the first cell's. Counting from the valence-band top, the first cell alone gave (+6/+5) at 1.30 eV; (+5/+4) at 1.30 eV; (+4/+3) at 2.28 eV; (+3/+2) at 2.46 eV; (+2/+1) at 4.26 eV; (+1/0) at 5.44 eV. A still larger cell might move (+6/+4), (+3/+2), (+2/+1) and the formation energy by up to as much again, either way.", "The level (+6/+4) takes more than one electron at once, but there the charge +5 lies 0.03 eV higher, so near that a negative U isn't shown.", "At a charge of +4, with two unpaired electrons and 75% of the atoms' spin on one W, it has 6 O at 2.06 to 2.11 Å and 1 F at 2.14 Å. At a charge of +3, with one unpaired electron and 78% of the atoms' spin on one W, it has 6 O at 2.18 Å and 2 F at 2.27 Å. At a charge of +2, it has 6 O at 2.23 Å and 2 F at 2.28 Å. At a charge of +6, it has 6 O at 1.93 Å. At a charge of +1, with one unpaired electron and 84% of the atoms' spin on one W, it has 6 O at 2.23 Å and 2 F at 2.68 Å.", "At a charge of +3 the defect can capture an electron from the conduction-band bottom, which frees 4.04 eV. The atoms then move, by 1.4 amu^½ Å in mass-weighted distance, and give 0.82 eV to phonons, so the emission peaks at 3.22 eV. Of that relaxation, 0.48 eV is the correction for the cell's size, mostly for the ions' polarisation beyond it. The motion and its forces are only those within the cell. By the forces that set off that motion, the phonons' mean energy is 59 meV, and so the Huang–Rhys factor is 14. That makes the band 0.52 eV wide at half its height in the cold, and 0.57 eV at 300 K. The two states' parabolas cross 3.2 eV up, which is the classical barrier to capture without light. Any error in HSE06's gap passes into these energies. Stiff modes rule the phonons' mean energy, so the Huang–Rhys factor is a lower bound. This isn't the light of a transition within W's own d or f shells, which wasn't calculated. The electron is taken from its band's edge, though by this method it first traps itself in this crystal, by perhaps 0.66 eV, which would lower the zero-phonon line by as much. In our tests in GaN, this method's emission peaks were 0.15 to 0.9 eV too low.", "Where W has a partly filled d or f shell, its levels are less sure, since r²SCAN misplaces such a shell. No run was made at a negative charge, since the search stops where PBEsol shows no level of the defect's own for more electrons, so such a state isn't ruled out. At a charge of +6 the correction for the cell's size is 7.5 eV. It takes the charge as a point, and hasn't been tested here at so high a charge, so what rests on that state is less sure than usual.", "With the Fermi level less than 1.56 eV above the valence-band top its energy is below zero, so it would form until it had pushed the Fermi level back.", "The size correction reaches 7.5 eV in the first supercell, so the energy at a charge of +6, +5, +4 and +3 is less sure. Its structure at a charge of 0 isn't described here, and may differ by bonds that are broken or made. Each charge's spin was chosen at a k-point that splits degenerate levels, and in PBEsol unless another came close there, so a higher one may be the true one. Only its likeliest places were calculated, so a lower one may have been missed. Only the nearest neighbours are listed, so longer bonds may be left out. HSE06 often makes so wide a gap too narrow, by a few tenths of an eV or, in the widest, by over 2 eV, so levels may lie further from one edge or both than is given, and one just inside the true gap may be missed. The edges' error also passes into the formation energies of charged states, and of those with a shallow or localised carrier.", "The functionals r²SCAN, HSE06 and DD-RSH-CAM agree that this defect can turn positive (a donor level), but not on its charges: in r²SCAN and DD-RSH-CAM it is stable at a charge of +6, +4, +3, +2, +1 and 0; in HSE06 at +6, +5, +4, +3, +2, +1 and 0. A level counts here however deep it is, and needn't dope the crystal. Further charges may be stable in each. Of the levels that can be compared, (+4/+3) differs most: r²SCAN, HSE06 and DD-RSH-CAM put it 35%, 34% and 42% of the way up their gaps, and differ by 8% of the gap. These results aren't independent: each hybrid starts from r²SCAN's structures and spins and tries no other charge, and r²SCAN takes HSE06's band edges. The programs differ too, since r²SCAN's energies are our DFT code's and a hybrid's are VASP's, which can account for part of any disagreement. In r²SCAN, the two programs put this defect's levels up to 0.13 eV apart, or 2.0% of the gap."]}, "run_times": {"this_property": ["Our DFT code, r²SCAN single point, 9 runs: from 3 s (6 atoms, 108 k-points) to 38 s (67 atoms, 1 k-point, spin-polarised, charged cell) on 4 vCPUs, summing to 3.5 min.", "Our DFT code, HSE06 single point with band energies (6 atoms, 64 k-points, bands at 4 k-points): 24 s on 16 vCPUs (Intel Xeon).", "Our DFT code, r²SCAN single point with band energies (6 atoms, 256 k-points, bands at 4 k-points): 3 s on 4 vCPUs (AMD EPYC).", "Our DFT code, r²SCAN DFPT Γ-point phonons, permittivity and Born charges with their ground state (6 atoms, 108 k-points, further k-points of its own for the field's response): 9 s on 4 vCPUs (AMD EPYC).", "pydefect, finite-size charge corrections, 34 runs: 2 to 3 s each on 4 vCPUs, summing to 79 s.", "Its runs, timed or not, include those on the perfect crystal, and any on an element, but not those behind its hull of competing phases."]}}